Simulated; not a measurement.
{"formula": "Cs4Sn2Te7", "space_group": "C2/c", "property": "orbital make-up of the electronic states", "method": {"name": "r²SCAN+rVV10, with Löwdin's projections of the states", "program": "our DFT code", "known_error": "In our tests on 61 crystals, our DFT code and VASP agreed within 0.05 eV on a centre and 1 point on a share nine times in ten, but another choice of orbitals often changes a share by 10 to 60% of itself, and typically moves a centre by 0.1 eV, or by 0.3 for an early metal's d and 0.7 for a metal's p."}, "notes": ["Our DFT code projects the states on free atoms' orbitals, made orthogonal by Löwdin's method, and our own script averages over energy, so counts and shares are approximate.", "A shell's centre is the mean energy of the middle 80% of its filled states, over all its element's atoms, and its marks are the means around their 10% and 90% points. Its count includes its share of the bonds, so a formally empty shell has one too.", "Energies are from the valence-band top, and states are counted down to −17 eV. A shell may have gaps between its marks, so its centre is a mean and needn't be a level. Weight in a distant band can pull a mark far out, and the centre too.", "The shares of the highest filled and the lowest empty state are means over any states that are degenerate with them. Those within 0.3 eV can differ, since a flatter band nearby can outweigh that state.", "The rest of the states lies in shells that aren't named, such as most elements' outer s, or in no orbital, as between the atoms. Most metals' empty p shells aren't projected on, so their neighbours' counts and shares take in part of that weight.", "The empty d shell of Cs isn't projected on, so the other atoms' shares take in part of that weight.", "These states are calculated without spin–orbit coupling, which would split Cs 5p, Sn 5p and Te 5p.", "The remaining notes are on the crystal's structure and ground state.", "The gap in r²SCAN+rVV10 is typically 20 to 30% too narrow, by our tests.", "With spin–orbit coupling a gap in r²SCAN+rVV10 is usually too narrow, so it needn't be nearer the real one than the gap without."], "caution": "The crystal's structure or ground state is in some doubt; see the notes after the results.", "values": {"filled_shells": {"Cs 5p": {"electrons_per_atom": 6.0, "centre_eV": -8.06, "lower_mark_eV": -8.2, "upper_mark_eV": -7.9}, "Sn 5s": {"electrons_per_atom": 1.4, "centre_eV": -7.47, "lower_mark_eV": -11.1, "upper_mark_eV": -5.5}, "Sn 5p": {"electrons_per_atom": 2.3, "centre_eV": null, "lower_mark_eV": null, "upper_mark_eV": -1.5}, "Te 5s": {"electrons_per_atom": 1.8, "centre_eV": -10.01, "lower_mark_eV": -11.8, "upper_mark_eV": -6.4}, "Te 5p": {"electrons_per_atom": 4.6, "centre_eV": -1.3, "lower_mark_eV": -4.1, "upper_mark_eV": -0.2}}, "shares_within_0.3_eV_of_the_valence_band_top_percent": {"Te 5p": 95, "Sn 5p": 1, "the rest": 3}, "shares_within_0.3_eV_of_the_conduction_band_bottom_percent": {"Te 5p": 66, "Sn 5s": 20, "Sn 5p": 3, "Te 5s": 2, "the rest": 9}, "shares_of_the_highest_filled_state_percent": {"Te 5p": 97, "Sn 5p": 1, "the rest": 2}, "shares_of_the_lowest_empty_state_percent": {"Te 5p": 58, "Sn 5s": 29, "Te 5s": 4, "Sn 5p": 2, "the rest": 8}}, "structure": {"cell": {"a": 16.515, "b": 7.838, "c": 19.025, "beta": 105.84}, "sites": [["Cs", "8f", 0.0915, 0.2261, 0.4366], ["Cs", "8f", 0.2429, 0.2116, 0.8532], ["Sn", "8f", 0.0471, 0.2691, 0.6526], ["Te", "4e", 0, 0.9594, 0.25], ["Te", "8f", 0.0776, 0.429, 0.2371], ["Te", "8f", 0.0853, 0.2797, 0.9674], ["Te", "8f", 0.2047, 0.2019, 0.6431]], "relaxed_in": "r²SCAN+rVV10", "starting_structure": "a calculated one from the Materials Project"}, "ground_state": {"method": "r²SCAN+rVV10", "program": "our DFT code", "energy_above_hull_meV_per_atom": 6, "magnetic_order": "none"}, "notes_on_the_results": {"notes": ["Part of Sn 5p lies far down, among the s bands, which pull its lower mark down to −10.1 eV, and can pull its centre too, which comes out at −3.84 eV, so neither is given as a value.", "The highest energy at which Cs 5p holds most of the states is −7.87 eV, and the next band begins 1.45 eV above that.", "The remaining notes are on the crystal's structure and ground state.", "The ground state's band edges weren't searched for again with spin–orbit coupling, so its gap with that may be too wide."]}, "run_times": {"this_property": ["Our DFT code, r²SCAN+rVV10 single point with density of states (26 atoms, 4×4×4 k-mesh, 8×8×8 k-mesh for the density of states): 7.4 min on 16 vCPUs (AMD EPYC)."]}}